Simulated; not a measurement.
{"formula": "PrCoGe2", "space_group": "Cmcm", "property": "orbital make-up of the electronic states", "method": {"name": "r²SCAN, with Löwdin's projections of the states", "program": "our DFT code", "known_error": "In our tests on 61 crystals, our DFT code and VASP agreed within 0.05 eV on a centre and 1 point on a share nine times in ten, but another choice of orbitals often changes a share by 10 to 60% of itself, and typically moves a centre by 0.1 eV, or by 0.3 for an early metal's d and 0.7 for a metal's p."}, "notes": ["Our DFT code projects the states on free atoms' orbitals, made orthogonal by Löwdin's method, and our own script averages over energy, so counts and shares are approximate.", "A shell's centre is the mean energy of the middle 80% of its filled states, over all its element's atoms, and its marks are the means around their 10% and 90% points. Its count includes its share of the bonds, so a formally empty shell has one too.", "Energies are from the Fermi level, and states are counted down to −12 eV, or −17 for Pr 5d, Ge 4s and Ge 4p. A shell may have gaps between its marks, so its centre is a mean and needn't be a level. Weight in a distant band can pull a mark far out, and the centre too.", "Densities of states are of both spins, and are converged to about 5%, except beside narrow peaks and in dips. Those at the Fermi level are averaged over about 0.1 eV, so beside a steep edge they take in its tail.", "The rest of the states lies in shells that aren't named, such as most elements' outer s, or in no orbital, as between the atoms. Most metals' empty p shells aren't projected on, so their neighbours' counts and shares take in part of that weight.", "The d shell of Pr is wide enough to take in part of the neighbours' states, so its weight in the filled states and at the Fermi level can be too high.", "The remaining notes are on the crystal's structure and ground state.", "Pr is calculated as trivalent, with its 4f electrons held in the core, so their moment and levels are left out. Its PAW file is pslibrary's, regenerated with an added f projector that was set by agreement with VASP."], "caution": "The crystal's structure or ground state is in some doubt; see the notes after the results.", "structure": {"cell": {"a": 4.275, "b": 16.745, "c": 4.205}, "sites": [["Pr", "4c", 0, 0.1091, 0.25], ["Co", "4c", 0, 0.318, 0.25], ["Ge", "4c", 0, 0.4549, 0.25], ["Ge", "4c", 0, 0.7499, 0.25]], "relaxed_in": "r²SCAN", "starting_structure": "a calculated one from the Materials Project"}, "values": {"filled_shells": {"Pr 5d": {"electrons_per_atom": 2.3, "centre_eV": -2.61, "lower_mark_eV": -8.2, "upper_mark_eV": -0.4}, "Co 3d": {"electrons_per_atom": 8.0, "centre_eV": -1.61, "lower_mark_eV": -3.3, "upper_mark_eV": -0.5}, "Ge 4s": {"electrons_per_atom": 1.4, "centre_eV": -8.85, "lower_mark_eV": -10.7, "upper_mark_eV": -4.7}, "Ge 4p": {"electrons_per_atom": 2.8, "centre_eV": -3.07, "lower_mark_eV": -6.6, "upper_mark_eV": -0.9}}, "states_at_the_fermi_level_per_eV_per_atom": 0.37, "mean_states_per_eV_per_atom_in_ranges_from_the_fermi_level": {"−1.5 to 0 eV": 1.06, "−0.3 to 0 eV": 0.53, "0 to 0.3 eV": 0.38, "0 to 1.5 eV": 0.36}, "shares_at_the_fermi_level_percent": {"Co 3d": 43, "Pr 5d": 24, "Ge 4p": 24, "Ge 4s": 4, "the rest": 5}, "states_at_the_fermi_level_per_eV_per_atom_of_its_element": {"Pr 5d": 0.37, "Co 3d": 0.65, "Ge 4s": 0.027, "Ge 4p": 0.18}}, "ground_state": {"method": "r²SCAN", "program": "our DFT code", "energy_above_hull_meV_per_atom": 0, "magnetic_order_without_4f_moments": "antiferromagnetic"}, "notes_on_the_results": {"notes": ["Within 1.5 eV of the Fermi level the density of states, per eV and atom and averaged over about 0.1 eV, is highest (1.45) at −1.40 eV. It stays above half of that from −1.93 to −0.28 eV, which reaches beyond those 1.5 eV. Within 1.5 eV of the Fermi level it is lowest (0.26) at +1.40 eV.", "The remaining notes are on the crystal's structure and ground state.", "Only some starts reach its moments, and DFT often gives such a metal moments that the real one lacks, so this one's may not be real."]}, "run_times": {"this_property": ["Our DFT code, r²SCAN single point with density of states (16 atoms, 180 k-points, 968-point k-mesh for the density of states, spin-polarised): 5.8 min on 16 vCPUs (AMD EPYC)."]}}